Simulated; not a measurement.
{"fragment": "CF2C(O)CHC(CF3)(O)O", "formula": "C5HO3F5", "face": "Cu(111)", "about": "Part of a network of reactions for the thermal atomic layer deposition of Cu on itself. The slab was cut from the crystal at rev-vdW-DF2's lattice (a = 3.608 Å), and is 6.2 Å thick, with its lowest 50% of atoms held. In rev-vdW-DF2's tests of this slab with Cl, CO and an adatom, a finer k-mesh than the energies' moved an energy of adsorption by up to 0.02 eV (1.4%), a wider cell (where the site was the same) by 0.03 eV (2.2%), and more held layers by 0.04 eV (3.0%), where the percentages are of those energies' mean size.", "method": "Plane-wave PAW DFT. rev-vdW-DF2 made the structures and vibrations, from starts that learned potentials proposed, and r²SCAN+rVV10, optB88-vdW and RPBE are single points on those structures. optB88-vdW is close kin to rev-vdW-DF2, so their agreement shows little, and RPBE has no dispersion, so it binds large fragments too weakly. A star marks what is adsorbed. Each fragment is alone in its cell on a clean face, where a film that grows is crowded and rough. Energies are electronic, with no zero-point energy unless they say so. The slab is Cu100, with its lowest 50 atoms held, in a cell of 1.41 nm² by 25 Å, with a dipole correction. Its k-mesh is 2×2 shifted for structures and 3×3 shifted for energies, which are extrapolated from a Gaussian smearing of 0.2 eV. Each energy had a search for lower electronic states. rev-vdW-DF2's also tested for a magnet, and the other methods have spin only where it found one. Free molecules and solids were relaxed in rev-vdW-DF2 too, in cells and meshes of their own, and each method has one cutoff for them and the slab. Atoms count as bonded within 1.22 times the sum of their covalent radii plus 0.1 Å, and hollows of different stacking aren't told apart. Wavenumbers are with the slab held still, so by the reduced mass the stretch of a bond to one of its atoms is too low, by up to about half where that atom is much the lighter.", "search": "The learned potential PET-MAD relaxed 112 starts, which were made by docking it at random sites. It then tried 96 changes to the lowest. Another learned potential relaxed 144 more starts. DFT relaxed 4 of the proposed structures.", "known_errors": ["Against 9 binding energies of H, O and small molecules on Ru, Rh and Ir, derived from measurements, the mean absolute error was 0.33 eV (29% of the mean size) in rev-vdW-DF2, 0.49 (43%) in r²SCAN+rVV10, 0.33 (29%) in optB88-vdW and 0.29 (25%) in RPBE. In rev-vdW-DF2, all of them were too strong. RPBE's error is mostly that of NH₃ and two alkanes, which it binds too weakly or not at all. In rev-vdW-DF2, 7 differences between them of over 0.2 eV (0.61 on average) were 25% off, and 100% had the right sign. So rev-vdW-DF2 missed our pass mark (0.2 eV and 25%, with differences under 50% off and 85% right in sign). Trends between faces are barely tested. No measured case had a halogen, a precursor or a large ligand, or was on Mo or a compound.", "A random 75 early fragments were searched again, about three times as hard and from another seed. In rev-vdW-DF2 that found a state over 0.1 eV lower (3% of a mean formation energy) in 6 of them, by at most 0.8 eV. The larger ones among them had had about 50 to 65 starts on PET-MAD, where later ones have 112."], "first_starts_that_became_something_else_on_PET-MAD": {"CF2C(O)CHC(CF3)O* + O*": 22, "cyclo[C(CF3)(O)CH(C(CF2)(O))O]*": 6, "CF2C(O)CHOC(CF3)O*": 2, "cyclo[C(CF3)(O)CHC(O)CF2O]*": 2, "others": 3}, "formation_energy_eV": {"reaction": "3 H2O(g) + 5 CH4(g) + 5 HF(g) → CF2C(O)CHC(CF3)(O)O* + 15 H2(g)", "rev-vdW-DF2": 10.75, "r²SCAN+rVV10": 10.87, "optB88-vdW": 10.35, "RPBE": 14.34, "range": "3.99 eV, 34% of their mean size (0.52 eV without RPBE)", "signs": "agree"}, "in_rev-vdW-DF2": {"bonded": "O to 1 Cu; C to 1 Cu (×2); O to 2 Cu (×2)", "bonds_to_the_slab_Å": {"O1–Cu(s)": [2.0], "C3–Cu(s)": [2.15], "O6–Cu(s)": [2.0, 2.12], "O7–Cu(s)": [1.99, 2.05], "C12–Cu(s)": [2.02]}, "own_bonds_Å": {"O1–C2": 1.29, "C2–C3": 1.42, "C3–C5": 1.51, "C5–O6": 1.44, "C5–O7": 1.41, "C5–C8": 1.56, "C8–F9": 1.35, "C8–F10": 1.35, "C8–F11": 1.35, "C2–C12": 1.54, "C12–F13": 1.37, "C12–F14": 1.38}, "bader_charge_e": -1.92, "bader_charges_e": {"O1": -1.09, "C2": 0.75, "C3": -0.15, "C5": 1.0, "O6": -1.02, "O7": -1.05, "C8": 1.76, "F9": -0.63, "F10": -0.63, "F11": -0.63, "C12": 0.96, "F13": -0.63, "F14": -0.64}, "work_function_eV": {"clean": 5.04, "with_it": 5.79}, "d_band_centre_of_the_bonded_atoms_when_clean_eV": -2.45, "largest_move_of_a_slab_atom_Å": 0.17, "wavenumbers_cm-1": "45 55 58 61 88 107 163 168 178 189 237 275 287 298 317 356 404 431 454 465 517 529 557 583 644 679 716 771 801 831 893 966 1008 1018 1083 1106 1115 1140 1212 1355 1420 3068", "poses_and_their_eV_above_it_on_the_structures_mesh": [["O to 1 Cu; C to 1 Cu (×2); O to 2 Cu (×2)", 0.0], ["O to 1 Cu (×2); C to 1 Cu (×3); O to 2 Cu", 0.08]], "structure_Å": "O1 0.00 0.00 1.94; C2 1.18 -0.50 2.09; C3 1.55 -1.86 2.11; H4 2.56 -2.07 2.48; C5 0.63 -3.06 2.18; O6 1.30 -4.16 1.56; O7 -0.62 -2.87 1.55; C8 0.34 -3.49 3.65; F9 -0.42 -4.60 3.69; F10 -0.31 -2.50 4.31; F11 1.50 -3.74 4.31; C12 2.33 0.52 2.07; F13 1.96 1.68 2.68; F14 3.44 0.06 2.75; Cu(s) -0.05 0.63 0.05; Cu(s) 1.47 -1.63 -0.03; Cu(s) -0.06 -4.00 -0.06; Cu(s) 2.63 -3.87 0.09; Cu(s) -1.24 -1.65 0.11; Cu(s) 2.66 0.63 0.08"}, "run_times": ["a search for a fragment's poses with the learned potential PET-MAD (114 atoms): 1,101 s on 16 vCPUs (AMD EPYC).", "relaxations with a learned potential, and not DFT (114 atoms): 34 s on one shared H100.", "rev-vdW-DF2 relaxation of a slab, 5 runs (100 to 114 atoms): 52 to 1,345 s each on 16 vCPUs (AMD EPYC, Intel Xeon).", "rev-vdW-DF2 single point on a slab, with a search for lower electronic states, 4 runs (100 to 114 atoms): 39 to 812 s each on 16 vCPUs (AMD EPYC, Intel Xeon).", "r²SCAN+rVV10 single point on a slab, with a search for lower electronic states, 2 runs (100 to 114 atoms): 264 to 444 s each on 16 vCPUs (AMD EPYC).", "optB88-vdW single point on a slab, with a search for lower electronic states, 2 runs (100 to 114 atoms): 194 to 216 s each on 16 vCPUs (Intel Xeon).", "RPBE single point on a slab, with a search for lower electronic states, 2 runs (100 to 114 atoms): 90 to 118 s each on 16 vCPUs (AMD EPYC, Intel Xeon).", "rev-vdW-DF2 force constants of an adsorbate by finite differences in the DFT code, 3 runs (114 atoms): 1,469 to 1,746 s each on 16 vCPUs (AMD EPYC, Intel Xeon)."]}